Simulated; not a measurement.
{"formula": "ErFe4Al8", "space_group": "I4/mmm", "property": "orbital make-up of the electronic states", "method": {"name": "r²SCAN, with Löwdin's projections of the states", "program": "our DFT code", "known_error": "In our tests on 61 crystals, our DFT code and VASP agreed within 0.05 eV on a centre and 1 point on a share nine times in ten, but another choice of orbitals often changes a share by 10 to 60% of itself, and typically moves a centre by 0.1 eV, or by 0.3 for an early metal's d and 0.7 for a metal's p."}, "notes": ["Our DFT code projects the states on free atoms' orbitals, made orthogonal by Löwdin's method, and our own script averages over energy, so counts and shares are approximate.", "A shell's centre is the mean energy of the middle 80% of its filled states, over all its element's atoms, and its marks are the means around their 10% and 90% points. Its count includes its share of the bonds, so a formally empty shell has one too.", "Energies are from the Fermi level, and states are counted down to −12 eV, or −17 for Er 5d and Al 3p. A shell may have gaps between its marks, so its centre is a mean and needn't be a level. Weight in a distant band can pull a mark far out, and the centre too.", "Densities of states are of both spins, and are converged to about 5%, except beside narrow peaks and in dips. Those at the Fermi level are averaged over about 0.1 eV, so beside a steep edge they take in its tail.", "The rest of the states lies in shells that aren't named, such as most elements' outer s, or in no orbital, as between the atoms. Most metals' empty p shells aren't projected on, so their neighbours' counts and shares take in part of that weight.", "The d shell of Er is wide enough to take in part of the neighbours' states, so its weight in the filled states and at the Fermi level can be too high.", "The remaining notes are on the crystal's structure and ground state.", "Er is calculated as trivalent, with its 4f electrons held in the core, so their moment and levels are left out. Its PAW file is pslibrary's, regenerated with an added f projector that was set by agreement with VASP.", "r²SCAN can give a metal moments that are too large, or that the real one lacks, and can choose the wrong order."], "structure": {"cell": {"a": 8.686, "c": 4.99}, "sites": [["Er", "2a", 0, 0, 0], ["Fe", "8f", 0.25, 0.25, 0.25], ["Al", "8i", 0.3409, 0, 0], ["Al", "8j", 0.2785, 0.5, 0]], "relaxed_in": "r²SCAN", "starting_structure": "a calculated one from the Materials Project"}, "values": {"filled_shells": {"Er 5d": {"electrons_per_atom": 2.5, "centre_eV": -2.62, "lower_mark_eV": -6.3, "upper_mark_eV": -0.5}, "Fe 3d": {"electrons_per_atom": 6.9, "centre_eV": -2.28, "lower_mark_eV": -4.2, "upper_mark_eV": -0.7}, "Al 3p": {"electrons_per_atom": 2.3, "centre_eV": -3.85, "lower_mark_eV": -8.0, "upper_mark_eV": -1.0}}, "states_at_the_fermi_level_per_eV_per_atom": 0.46, "mean_states_per_eV_per_atom_in_ranges_from_the_fermi_level": {"−1.5 to 0 eV": 0.61, "−0.3 to 0 eV": 0.49, "0 to 0.3 eV": 0.48, "0 to 1.5 eV": 0.44}, "shares_at_the_fermi_level_percent": {"Fe 3d": 57, "Al 3p": 24, "Er 5d": 8, "the rest": 10}, "states_at_the_fermi_level_per_eV_per_atom_of_its_element": {"Er 5d": 0.5, "Fe 3d": 0.86, "Al 3p": 0.18}}, "ground_state": {"method": "r²SCAN", "program": "our DFT code", "energy_above_hull_meV_per_atom": 0, "magnetic_order_without_4f_moments": "ferromagnetic"}, "notes_on_the_results": {"notes": ["Within 1.5 eV of the Fermi level the density of states, per eV and atom and averaged over about 0.1 eV, is highest (0.83) at −1.35 eV. Within 1.5 eV of the Fermi level it is lowest (0.36) at +0.50 eV."]}, "run_times": {"this_property": ["Our DFT code, r²SCAN single point with density of states (13 atoms, 8×8×8 k-mesh, 15×15×15 k-mesh for the density of states, spin-polarised): 55 s on 16 vCPUs (AMD EPYC)."]}}